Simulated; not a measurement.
{"formula": "Nb12Zn3Al", "space_group": "Pmmm", "property": "orbital make-up of the electronic states", "method": {"name": "r²SCAN, with Löwdin's projections of the states", "program": "our DFT code", "known_error": "In our tests on 61 crystals, our DFT code and VASP agreed within 0.05 eV on a centre and 1 point on a share nine times in ten, but another choice of orbitals often changes a share by 10 to 60% of itself, and typically moves a centre by 0.1 eV, or by 0.3 for an early metal's d and 0.7 for a metal's p."}, "notes": ["Our DFT code projects the states on free atoms' orbitals, made orthogonal by Löwdin's method, and our own script averages over energy, so counts and shares are approximate.", "A shell's centre is the mean energy of the middle 80% of its filled states, over all its element's atoms, and its marks are the means around their 10% and 90% points. Its count includes its share of the bonds, so a formally empty shell has one too.", "In our tests against measurement (in arXiv:1505.05245 and arXiv:2007.11150), r²SCAN put the d states of Zn and Cd 1.6 to 3.2 eV too high.", "Energies are from the Fermi level, and states are counted down to −17 eV. A shell may have gaps between its marks, so its centre is a mean and needn't be a level. Weight in a distant band can pull a mark far out, and the centre too.", "Densities of states are of both spins, and are converged to about 5%, except beside narrow peaks and in dips. Those at the Fermi level are averaged over about 0.1 eV, so beside a steep edge they take in its tail.", "The rest of the states lies in shells that aren't named, such as most elements' outer s, or in no orbital, as between the atoms. Most metals' empty p shells aren't projected on, so their neighbours' counts and shares take in part of that weight."], "structure": {"cell": {"a": 5.162, "b": 5.158, "c": 10.306}, "sites": [["Nb", "2m", 0, 0.2506, 0], ["Nb", "2n", 0, 0.251, 0.5], ["Nb", "2s", 0.5, 0, 0.1235], ["Nb", "2s", 0.5, 0, 0.3733], ["Nb", "4x", 0.2495, 0.5, 0.2499], ["Zn", "1f", 0.5, 0.5, 0], ["Zn", "2q", 0, 0, 0.2507], ["Al", "1h", 0.5, 0.5, 0.5]], "relaxed_in": "r²SCAN", "starting_structure": "a calculated one from the Alexandria database"}, "values": {"filled_shells": {"Nb 4d": {"electrons_per_atom": 4.4, "centre_eV": -1.88, "lower_mark_eV": -4.0, "upper_mark_eV": -0.3}, "Zn 3d": {"electrons_per_atom": 9.9, "centre_eV": -7.11, "lower_mark_eV": -7.2, "upper_mark_eV": -7.0}, "Al 3p": {"electrons_per_atom": 2.2, "centre_eV": -2.61, "lower_mark_eV": -4.2, "upper_mark_eV": -0.7}}, "states_at_the_fermi_level_per_eV_per_atom": 1.01, "mean_states_per_eV_per_atom_in_ranges_from_the_fermi_level": {"−1.5 to 0 eV": 0.97, "−0.3 to 0 eV": 1.25, "0 to 0.3 eV": 1.37, "0 to 1.5 eV": 0.67}, "shares_at_the_fermi_level_percent": {"Nb 4d": 86, "Al 3p": 2, "Zn 3d": 1, "the rest": 11}, "states_at_the_fermi_level_per_eV_per_atom_of_its_element": {"Nb 4d": 1.17, "Zn 3d": 0.038, "Al 3p": 0.28}}, "ground_state": {"method": "r²SCAN", "program": "our DFT code", "energy_above_hull_meV_per_atom": 64, "magnetic_order": "none"}, "notes_on_the_results": {"notes": ["Within 1.5 eV of the Fermi level the density of states, per eV and atom and averaged over about 0.1 eV, is highest (1.54) at +0.20 eV. It stays above half of that from −0.53 to +0.47 eV. Within 1.5 eV of the Fermi level it is lowest (0.29) at +0.80 eV."]}, "run_times": {"this_property": ["Our DFT code, r²SCAN single point with density of states (16 atoms, 196 k-points, 1,183-point k-mesh for the density of states): 44 s on 16 vCPUs (AMD EPYC)."]}}